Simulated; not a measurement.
{"material": "amorphous Ge₃₇Te₃₀S₁₉Se₁₄", "family": "selector and phase-change alloys", "design": {"base": "Ge", "second": "S", "second_percent": 19, "third": "Se", "third_percent": 14, "fourth": "Te", "fourth_percent": 30}, "nominal_atomic_percent": {"Ge": 37.0, "S": 19.0, "Se": 14.0, "Te": 30.0}, "method": "One cell of this glass, which learned potentials quenched from the melt and DFT then relaxed. One cell's values scatter about the glass's. The melts were cooled under a load, which was chosen to bring six trial glasses near their measured densities. So fast a quench leaves more disorder than a real glass has, and the composition may really crystallise or unmix. VASP then calculated the cells in r²SCAN+rVV10 at one k-point, without spin. A cell counts as relaxed if no force is over 0.15 eV/Å. A learned potential proposes how the ions follow a strain or a field, and directions in which it slides are pinned. That can leave one cell's modulus a fifth too high. The moduli are Voigt's averages, an upper bound. Neighbours are counted within 0.4 Å of the sum of their covalent radii but not across four-membered rings, and their means are over the atoms. The mean bond length averages each kind of bond's median. The formation energy is from the elements' crystals and molecules, whose runs had their own cutoff and k-meshes, with no correction. The electrons' responses are plain r²SCAN's. The spectrum is of independent electrons on a finer mesh, with the empty bands raised by HSE06's shift. Tauc's line is fitted where α is 100,000 to 400,000 per cm. The index is at 1550 nm, from that spectrum alone. The index leaves out the defects' absorption, below the Tauc gap or under 0.25 eV in r²SCAN. A nearly gapless cell's index can be a fifth from the others'.", "check_against_measurements": {"summary": "Against measurements on chalcogenide films and glasses, this method's mean error, and its root-mean-square error in a change, were: density 3% low and 4% (32 cases, and 1 with no value); Young's modulus 14% low and 20% (32 cases); index 7% high and 11% (18 cases); dielectric constant κ 4% high and 24% (8 cases, and 2 with no value); Tauc gap 22% low and 29% (27 cases). Over amorphous materials of all sorts, they were 1% high and 2% for 50 bond lengths, and 1% high and 13% for 53 coordination numbers. Between like materials the Tauc gap did no better than predicting no change. There were too few cases to judge dielectric constant κ. No formation energy or thermal conductivity was compared.", "properties": {"density": {"bar": "met", "least_change_taken_as_resolved": "10%"}, "Young's modulus": {"bar": "missed, with an error in a change of 20%, against a bar of 13% and 44% for predicting no change", "least_change_taken_as_resolved": "22%"}, "refractive index": {"bar": "missed, with an error in a change of 11%, against a bar of 3.5% and 22% for predicting no change", "least_change_taken_as_resolved": "13%"}, "mean bond length": {"bar": "missed, with an error in a change of 2.7% among films, against a bar of 2% and 22% for predicting no change", "least_change_taken_as_resolved": "4%"}, "mean coordination number": {"bar": "missed, with an error in a change of 13% (15% among films), against a bar of 10% and 69% for predicting no change", "least_change_taken_as_resolved": "17%"}}, "failed": {"Tauc gap, between like materials": "an error in a change of 29%, against a bar of 9% and 24% for predicting no change"}}, "atoms_in_the_cell": {"Ge": 37, "S": 19, "Se": 14, "Te": 30}, "density_g_per_cm3": 4.396, "youngs_modulus_gpa": 18.221, "mean_coordination": 2.72, "mean_bond_length_angstrom": 2.479, "formation_energy_ev_per_atom": -0.096, "static_dielectric_constant": 14.207, "refractive_index": 3.214, "tauc_gap_ev": 0.94, "bulk_modulus_gpa": 14.381, "shear_modulus_gpa": 7.069, "electronic_dielectric_constant": 8.99, "hse06_gap_between_levels_at_gamma_ev": 0.981, "failures": [], "structure_from_the_learned_potential": {"cubic_cell_side_angstrom": 14.405, "positions_angstrom": {"Ge": [[12.106, 10.697, 3.029], [7.063, 0.961, 12.243], [6.368, 9.22, 9.48], [10.129, 1.772, 8.993], [3.282, 1.343, 8.994], [3.309, 8.422, 9.985], [9.229, 3.355, 12.089], [12.289, 2.472, 3.917], [2.489, 0.561, 12.157], [3.023, 9.525, 1.729], [3.915, 3.374, 6.15], [7.927, 7.284, 12.002], [3.21, 10.161, 4.14], [3.683, 13.114, 5.88], [11.692, 6.26, 12.747], [3.937, 3.307, 13.926], [6.646, 1.804, 7.792], [12.023, 13.743, 1.774], [5.533, 11.092, 6.68], [0.445, 6.68, 11.396], [3.9, 4.786, 2.442], [10.262, 13.849, 12.979], [11.849, 5.662, 10.159], [1.741, 7.181, 3.977], [9.4, 4.201, 6.457], [4.429, 12.697, 0.404], [3.162, 1.61, 1.171], [10.525, 11.496, 6.252], [6.01, 4.875, 11.199], [10.797, 7.815, 4.579], [6.034, 3.784, 4.822], [6.026, 10.806, 0.699], [11.914, 3.025, 0.781], [11.529, 0.98, 7.078], [9.001, 8.514, 13.851], [8.587, 9.896, 2.716], [12.054, 13.037, 9.507]], "S": [[3.545, 11.623, 7.57], [8.234, 2.95, 8.956], [13.187, 0.198, 8.34], [6.849, 11.281, 2.694], [8.36, 8.73, 10.345], [3.541, 5.355, 0.314], [7.222, 10.753, 8.059], [5.898, 13.005, 5.573], [8.476, 5.313, 10.928], [5.931, 3.828, 2.585], [8.426, 7.979, 1.531], [13.475, 11.789, 1.713], [5.842, 6.851, 12.455], [2.641, 12.327, 4.091], [12.568, 11.015, 5.17], [4.914, 8.857, 0.724], [10.115, 11.445, 2.296], [12.301, 2.876, 6.165], [5.123, 3.421, 8.089]], "Se": [[5.245, 9.365, 5.12], [4.715, 10.136, 10.914], [14.111, 5.591, 9.4], [4.846, 0.088, 1.933], [1.338, 7.83, 1.696], [11.378, 8.527, 13.5], [10.307, 14.01, 5.722], [11.673, 11.023, 8.46], [8.795, 9.067, 4.906], [4.071, 6.593, 3.941], [12.148, 8.328, 2.713], [1.477, 9.075, 5.339], [2.789, 6.714, 11.59], [11.075, 11.644, 12.736]], "Te": [[2.064, 3.048, 3.045], [2.85, 3.086, 11.585], [10.284, 6.465, 8.145], [12.316, 0.853, 13.591], [2.362, 5.11, 7.314], [14.027, 9.151, 11.322], [12.704, 4.965, 3.059], [13.359, 12.511, 11.689], [10.115, 1.979, 2.576], [7.316, 5.869, 5.755], [10.039, 4.796, 14.219], [1.094, 9.462, 9.042], [1.161, 0.509, 14.383], [1.672, 13.666, 10.138], [7.89, 10.792, 13.285], [9.972, 5.389, 3.966], [12.095, 8.115, 6.794], [5.59, 14.278, 9.08], [2.52, 0.989, 6.344], [2.099, 11.587, 0.446], [8.245, 14.369, 0.048], [13.908, 0.578, 3.299], [0.451, 5.288, 5.299], [11.671, 3.067, 10.684], [5.034, 7.304, 8.384], [7.553, 1.728, 5.318], [9.614, 13.954, 10.297], [4.847, 13.68, 12.424], [14.004, 5.401, 13.507], [6.504, 3.28, 13.534]]}}, "structure_relaxed_by_dft": {"cubic_cell_side_angstrom": 14.595, "positions_angstrom": {"Ge": [[12.216, 11.029, 3.024], [7.282, 1.243, 12.397], [6.426, 9.126, 9.76], [10.374, 2.013, 9.155], [3.411, 1.25, 9.124], [3.262, 8.488, 10.238], [9.351, 3.415, 12.34], [12.455, 2.487, 3.985], [2.624, 0.454, 12.306], [3.116, 9.626, 1.836], [4.06, 3.336, 6.27], [8.113, 7.281, 12.346], [3.413, 10.181, 4.266], [4.053, 13.184, 6.003], [11.339, 6.597, 12.825], [3.955, 3.252, 14.102], [6.811, 1.822, 7.911], [12.065, 14.062, 1.678], [5.731, 11.041, 6.882], [0.236, 6.791, 11.365], [3.872, 4.758, 2.459], [10.439, 14.115, 12.959], [11.982, 6.013, 10.131], [1.845, 7.234, 4.05], [9.578, 4.307, 6.252], [4.505, 12.856, 0.455], [3.215, 1.551, 1.193], [10.659, 11.837, 6.181], [6.032, 4.969, 11.527], [11.066, 8.046, 4.608], [6.07, 3.739, 4.851], [6.085, 10.942, 0.755], [11.846, 3.085, 0.857], [11.667, 1.186, 7.216], [9.125, 8.744, 14.136], [8.689, 10.065, 2.841], [12.2, 13.268, 9.458]], "S": [[3.743, 11.717, 7.691], [8.416, 3.084, 8.925], [13.356, 0.249, 8.344], [6.9, 11.412, 2.772], [8.457, 8.675, 10.596], [3.521, 5.308, 0.31], [7.35, 10.607, 8.311], [6.275, 12.958, 5.828], [8.47, 5.301, 11.166], [5.875, 3.718, 2.623], [8.512, 8.18, 1.63], [13.458, 12.066, 1.521], [5.977, 6.95, 12.773], [3.026, 12.395, 4.192], [12.723, 11.5, 5.119], [4.992, 8.982, 0.777], [10.15, 11.665, 2.357], [12.567, 2.991, 6.2], [5.247, 3.407, 8.208]], "Se": [[5.419, 9.342, 5.272], [4.771, 10.129, 11.142], [14.287, 5.772, 9.26], [4.929, 0.076, 1.984], [1.437, 7.915, 1.773], [11.465, 8.792, 13.954], [10.263, 14.374, 6.055], [11.781, 11.268, 8.392], [9.018, 9.206, 5.037], [4.152, 6.554, 3.974], [12.393, 8.661, 2.77], [1.666, 9.099, 5.484], [2.565, 6.877, 11.869], [11.289, 11.915, 12.744]], "Te": [[2.019, 3.01, 3.042], [2.88, 3.018, 11.741], [10.297, 6.463, 7.956], [12.407, 1.032, 13.737], [2.306, 4.857, 7.425], [14.035, 9.257, 11.304], [12.927, 4.972, 3.032], [13.505, 12.803, 11.664], [10.202, 2.032, 2.774], [7.364, 5.849, 5.661], [9.975, 4.794, 14.549], [1.128, 9.603, 9.173], [1.265, 0.383, 14.539], [1.831, 13.743, 10.26], [7.878, 10.925, 13.46], [10.254, 5.603, 3.878], [12.381, 7.868, 6.818], [5.797, 14.484, 9.262], [2.807, 0.878, 6.358], [2.146, 11.783, 0.698], [8.427, 14.582, 14.493], [13.993, 0.554, 3.264], [0.525, 5.284, 5.274], [11.752, 3.372, 10.933], [4.983, 7.263, 8.67], [7.412, 1.594, 5.371], [9.794, 14.27, 10.266], [5.008, 13.918, 12.685], [13.765, 5.563, 13.398], [6.538, 3.37, 13.881]]}}, "run_times": ["melt and quench on a learned NEP in LAMMPS, and an anneal on PET-MAD-S 1.6, 6 runs (100 atoms): 818 to 1,587 s each on 4 vCPUs (AMD EPYC, Intel Xeon).", "r²SCAN+rVV10 relaxation in VASP, 6 runs (100 atoms): 621 to 2,519 s each on 16 vCPUs (AMD EPYC, Intel Xeon).", "r²SCAN response to a field in VASP, 4 runs (100 atoms): 3,131 to 3,738 s each on 16 vCPUs (AMD EPYC).", "r²SCAN+rVV10 force constants in VASP, 4 runs (100 atoms): 487 to 947 s each on 16 vCPUs (AMD EPYC, Intel Xeon).", "r²SCAN+rVV10 elastic constants in VASP, 6 runs (100 atoms): 901 to 1,312 s each on 16 vCPUs (AMD EPYC).", "HSE06 levels in VASP, 4 runs (100 atoms): 191 to 265 s each on 16 vCPUs (AMD EPYC, Intel Xeon).", "r²SCAN optical spectrum in VASP, 4 runs (100 atoms): 448 to 1,110 s each on 16 vCPUs (AMD EPYC, Intel Xeon)."]}